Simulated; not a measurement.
{"formula": "Sr2MgAu7", "space_group": "P-4m2", "property": "Mössbauer parameters", "of": {"nucleus": "197Au"}, "method": {"name": "r²SCAN", "program": "dft", "known_error": "Those of linear gold(I) were 11 to 38% too small, and those of square-planar gold(III) up to 1.9 mm/s off, most of all where the measured one is near zero."}, "notes": ["Spin–orbit coupling is left out, which can move the gradients at and beside Au. In our tests it moved some heavy elements' by next to nothing, and Bi's in Bi₂Se₃ by over half.", "The line was fitted to shifts from −1.47 to +2.45 mm/s, so one outside that range may be further off."], "structure": {"cell": {"a": 4.155, "c": 13.053}, "sites": [["Sr", "2g", 0, 0.5, 0.2606], ["Mg", "1a", 0, 0, 0], ["Au", "1b", 0.5, 0.5, 0], ["Au", "1c", 0.5, 0.5, 0.5], ["Au", "1d", 0, 0, 0.5], ["Au", "2g", 0, 0.5, 0.6471], ["Au", "2g", 0, 0.5, 0.855]], "relaxed_in": "r²SCAN", "starting_structure": "a calculated one from the Alexandria database"}, "values": {"sites": {"Au1": {"isomer_shift_mm_per_s": null, "quadrupole_splitting_mm_per_s": -0.43, "Vzz_1e21_V_per_m2": -4.07, "asymmetry": 0, "Vzz_axis": "along c"}, "Au2": {"isomer_shift_mm_per_s": null, "quadrupole_splitting_mm_per_s": 0.9, "Vzz_1e21_V_per_m2": 8.49, "asymmetry": 0, "Vzz_axis": "along c"}, "Au3": {"isomer_shift_mm_per_s": null, "quadrupole_splitting_mm_per_s": 1.06, "Vzz_1e21_V_per_m2": 9.96, "asymmetry": 0, "Vzz_axis": "along c"}, "Au4": {"isomer_shift_mm_per_s": null, "quadrupole_splitting_mm_per_s": -3.14, "Vzz_1e21_V_per_m2": -29.5, "asymmetry": 0.1, "Vzz_axis": "along c (towards a neighbouring Au)"}, "Au5": {"isomer_shift_mm_per_s": null, "quadrupole_splitting_mm_per_s": -3.83, "Vzz_1e21_V_per_m2": -33.2, "asymmetry": 0.74, "Vzz_axis": "along c (towards a neighbouring Au)"}}}, "ground_state": {"method": "r²SCAN", "program": "dft", "energy_above_hull_meV_per_atom": 66, "magnetic_order": "none"}, "notes_on_the_results": {"notes": ["The parameters are for atoms at rest. Velocities are for the γ ray of 77.3 keV. The splitting has the sign of eQVzz, for the ground level's tabulated quadrupole moment Q of +547 mb (Stone, IAEA, INDC(NDS)-0833, 2021). A site's number counts its element's sites in the structure's order.", "At Au1 the isomer shift comes out as +3.01 mm/s.", "At Au2 the isomer shift comes out as +1.15 mm/s.", "At Au3 the isomer shift comes out as +1.20 mm/s.", "At Au4 the isomer shift comes out as +4.50 mm/s.", "At Au5 the isomer shift comes out as +4.68 mm/s.", "By Löwdin's projections in the DFT code, Au3's d orbitals hold 9.76 electrons, and dxy + dx²−y² − (dxz + dyz)/2 − dz² is −0.01, with z along the axis of Vzz; Au4's d orbitals hold 9.72 electrons, and dxy + dx²−y² − (dxz + dyz)/2 − dz² is +0.02, with z along the axis of Vzz; Au5's d orbitals hold 9.76 electrons, and dxy + dx²−y² − (dxz + dyz)/2 − dz² is +0.02, with z along the axis of Vzz. These counts move charge from anions to cations, so they compare only between sites with like neighbours, and to about 0.03 electron. A positive imbalance makes Vzz more positive, but uneven p orbitals, which aren't counted, often outweigh it.", "The isomer shift is against a source in Pt, from the density at the nucleus by a straight line that is fitted to the measured shifts of 12 sites. It misses those by nearly a fifth of their range, so the shift isn't given as a value."]}, "run_times": {"this_property": ["r²SCAN single point with electric field gradients (10 atoms, 1,800 k-points): 4.5 min on 4 vCPUs (Intel Xeon).", "r²SCAN single point with electric field gradients on a coarser k-mesh as a check (10 atoms, 864 k-points): 80 s on 4 vCPUs (Intel Xeon).", "r²SCAN single point (10 atoms, 392 k-points): 62 s on 4 vCPUs (Intel Xeon).", "Together these used 27 vCPU-minutes."]}}